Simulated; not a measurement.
{"formula": "MgFeF4", "space_group": "P-1", "property": "band gap and magnetic moments under pressure", "method": {"name": "r²SCAN+U (U = 2.5 eV on Fe), from cells of slightly less and more volume with the shape and atoms relaxed, at 0 K", "program": "dft", "known_error": "In our tests of r²SCAN on nine mostly stiff crystals without moments, the gap's dE/d ln V was on average 1.0 eV from the measured one and its dE/dP 7 meV per GPa, though a soft crystal's error per GPa can be many times that, and those tests say nothing of a magnet's slopes."}, "notes": ["The remaining notes are on the crystal's structure and ground state.", "In our tests on five chlorides and bromides, the gap in r²SCAN with a U was up to 1.5 eV too narrow. We have tested no fluoride, whose gap may be several eV too narrow.", "r²SCAN+U can choose the wrong magnetic order, or give one to a crystal that really has none."], "caution": "Some of these results are doubtful; see the notes after them.", "structure": {"cell": {"a": 5.015, "b": 5.492, "c": 5.702, "alpha": 109.5, "beta": 109.13, "gamma": 90.43}, "sites": [["Mg", "2i", 0.2511, 0.6757, 0.4892], ["Fe", "1a", 0, 0, 0], ["Fe", "1e", 0.5, 0.5, 0], ["F", "2i", 0.1586, 0.4555, 0.6926], ["F", "2i", 0.1919, 0.9719, 0.7503], ["F", "2i", 0.2919, 0.7871, 0.2115], ["F", "2i", 0.3498, 0.3333, 0.2649]], "relaxed_in": "r²SCAN+U (U = 2.5 eV on Fe)", "starting_structure": "a calculated one from the Alexandria database"}, "values": {"gap_slope_with_pressure_meV_per_GPa": null, "gap_slope_with_log_volume_eV": null, "least_direct_gap_slope_with_log_volume_eV": null, "log_moment_slope_with_log_volume": 0.03, "hydrostatic_bulk_modulus_GPa": 57.3}, "ground_state": {"method": "r²SCAN+U", "program": "dft", "energy_above_hull_meV_per_atom": 74, "band_gap_eV": 3.2, "magnetic_order": "ferrimagnetic"}, "notes_on_the_results": {"notes": ["With 2% less and more volume (steps of 0.02 in ln V), and the shape and atoms relaxed, in the same magnetic order, the pressure changes by +1.18 and −1.11 GPa, which is a bulk modulus of 57.3 GPa. Each 1% of volume changes a by 0.19%, b by 0.68% and c by −0.04%, and the angles too.", "The r²SCAN+U gap changes by −60 meV when squeezed and by +33 meV when stretched. Those make no single slope. The squeezed side alone gives a dE/d ln V of 2.98 eV and the stretched side 1.65, and neither counts as a result.", "The least direct gap changes by +33 meV when squeezed and by −24 meV when stretched. Those make no single slope. The squeezed side alone gives a dE/d ln V of −1.65 eV and the stretched side −1.21, and neither counts as a result.", "The integral of the spin density's size, which is 0.66 μB per atom, changes by −0.07% when squeezed and by +0.04% when stretched, so d ln m/d ln V is 0.03.", "The remaining notes are on the crystal's structure and ground state.", "Its opposed Fe moments are equal, as in an antiferromagnet, and it counts as ferrimagnetic only because no symmetry relates their sites."]}, "run_times": {"this_property": ["r²SCAN+U relaxation in a fixed cell, 11 runs (12 atoms, 288 k-points, spin-polarised): from 40 s (3 steps) to 3.6 min (4 steps) on 16 vCPUs (Intel Xeon), summing to 17 min.", "r²SCAN+U single point with band energies, 3 runs (12 atoms, 288 k-points, spin-polarised): from 31 s (bands at 125 k-points) to 40 s (bands at 124 k-points) on 16 vCPUs (Intel Xeon), summing to 1.8 min.", "Together these used 5.1 vCPU-hours."]}}